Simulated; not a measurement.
{"formula": "La3Ga3Al2", "space_group": "Cmcm", "property": "relaxed structure and formation energy", "method": {"name": "r²SCAN", "program": "dft", "known_error": "On alloys and other crystals with few anions or none in our tests, it missed measured formation enthalpies by 0.05 eV per atom and volumes by 1.5% on average. Its competing phases and elements may have used any of our builds. Put on one zero, their energies agreed within 0.13 meV per atom in nine of ten, but about one magnetic run in fifty ended in another state."}, "notes": ["The hull is built from a list of measured and predicted phases of these elements, in the same method. Most of those were relaxed by a learned potential and then loosely by DFT, which in a few left the potential's cell as it was.", "The states at the Fermi level are averaged over about 0.1 eV.", "A label such as La1 counts that element's sites, in the structure's order.", "The formation energy is relative to double hcp La, α-Ga and fcc Al.", "Our list of phases has no other structure of this formula, so none was compared."], "caution": "Some of these results are doubtful; see the notes after them.", "values": {"formation_energy_eV_per_atom": -0.65, "energy_above_hull_meV_per_atom": 41, "cohesive_energy_eV_per_atom": 4.09, "band_gap_eV": 0.0, "states_at_fermi_level_per_eV_per_atom": 0.4, "unenhanced_sommerfeld_coefficient_mJ_per_K2_per_mol_of_atoms": 0.93, "density_g_per_cm3": 5.74, "volume_Å3_per_atom": 24.6, "magnetic_order": "antiferromagnetic", "kind_of_order_is_decided_in_this_method": false, "net_moment_μB_per_formula_unit": 0.0, "dimensions_of_bonding": 3, "is_polar": false, "nearest_neighbours_Å": {"Ga–Al": 2.63, "La–Ga": 3.15}, "neighbours": {"La1": "5 Ga (2 at 3.15, 2 at 3.31 and 1 at 3.44 Å), 4 Al at 3.32 Å and 6 La (4 at 3.95 and 2 at 4.03 Å)", "La2": "7 Ga at 3.23 to 3.62 Å, 4 Al (2 at 3.27, 1 at 3.49 and 1 at 3.63 Å) and 4 La (1 at 3.64, 2 at 3.95 and 1 at 4.03 Å)", "Ga1": "2 Al at 2.67 Å (115° apart) and 7 La (4 at 3.23, 2 at 3.31 and 1 at 3.44 Å)", "Ga2": "3 Al (2 at 2.63 and 1 at 2.68 Å), 6 La at 3.15 to 3.62 Å and 1 Ga at 3.40 Å", "Al": "4 Ga (2 at 2.63, 1 at 2.67 and 1 at 2.68 Å) and 6 La at 3.27 to 3.63 Å"}, "shortest_distances_of_other_pairs_Å": {"Al–Al": 3.79}, "lowest_mixture_of_other_formulas": [{"formula": "LaGaAl", "space_group": "P-6m2", "share_of_atoms": 0.75, "formation_energy_eV_per_atom": -0.691, "structure_is_by_analogy": true}, {"formula": "LaGa", "space_group": "Cmcm", "share_of_atoms": 0.25, "formation_energy_eV_per_atom": -0.69, "structure_is_from": "the Materials Project"}], "energy_above_that_mixture_meV_per_atom": 41}, "structure": {"cell": {"a": 4.442, "b": 11.781, "c": 15.04}, "sites": [["La", "4c", 0, 0.1399, 0.25], ["La", "8f", 0, 0.4297, 0.1078], ["Ga", "4c", 0, 0.8478, 0.25], ["Ga", "8f", 0, 0.1348, 0.0403], ["Al", "8f", 0, 0.2741, 0.6001]], "relaxed_in": "r²SCAN", "before_relaxation": {"source": "a calculated one from the Alexandria database", "space_group": "Cmcm", "cell": {"a": 4.468, "b": 11.663, "c": 15.084}, "sites": [["La", "4c", 0, 0.1398, 0.25], ["La", "8f", 0, 0.4292, 0.108], ["Ga", "4c", 0, 0.8519, 0.25], ["Ga", "8f", 0, 0.1302, 0.0399], ["Al", "8f", 0, 0.2758, 0.6004]]}}, "notes_on_the_results": {"notes": ["DFT reaches this structure both by itself and after a learned potential has taken the relaxation's first steps. No distortion of lower symmetry was looked for, except any that an order of spins or orbitals brings, so the crystal may be unstable against one.", "The magnetic order is undecided, since the lowest states are too close to rank with confidence. Only some starts reach its moments, and DFT often gives such a metal moments that the real one lacks, so this one's may not be real."]}, "run_times": {"relaxation_and_ground_state": ["The learned potential PET-MAD, first guess at the structure, which DFT may not use (16 atoms): 15 s on 4 vCPUs (AMD EPYC).", "r²SCAN single point, 3 runs (16 atoms): from 17 s (96 k-points, light settings) to 39 s (24 k-points, spin-polarised) on 4 vCPUs (AMD EPYC), summing to 94 s.", "r²SCAN single point, 11 runs: from 15 s (16 atoms, 96 k-points, spin-polarised, light settings) to 65 s (16 atoms, 288 k-points, spin-polarised) on 16 vCPUs (AMD EPYC), summing to 5.4 min.", "r²SCAN relaxation, 3 runs (16 atoms): from 16 s (40 k-points, spin-polarised, 4 steps) to 55 s (120 k-points, spin-polarised, 8 steps) on 16 vCPUs (AMD EPYC), summing to 94 s.", "r²SCAN single point with band energies (16 atoms, 288 k-points, bands at 130 k-points, spin-polarised): 1.7 min on 16 vCPUs (AMD EPYC).", "Together these used 2.4 vCPU-hours."]}}